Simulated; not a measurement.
{"formula": "RuP4", "space_group": "P2_1/c", "property": "dielectric response", "method": {"name": "r²SCAN perturbation theory, at 0 K", "program": "dft", "known_error": "In our tests against measurements, in r²SCAN, electronic permittivities over 5, in transition metals' compounds, were typically 16% too high (12 crystals), and static ones under 20 in those compounds were 13% off (10, mostly measured at room temperature)."}, "notes": ["In our tests on crystals that have gaps under 1.5 eV and no Pb or Bi, the electronic permittivity was up to 40% off.", "The indices and the reflectance, at normal incidence, hold well below the gap and above the vibrations, and the polarisability is by Clausius and Mossotti's relation. A single permittivity is a mean over directions, and the single index and the reflectance follow from the mean electronic permittivity. The principal indices are listed lowest first, and the birefringence is their spread.", "Tensors have x along a and y in the plane of a and b, and a Born tensor is that of the atom at its site's listed position, with a row for each direction of the field. An element's sites are numbered in the structure's order.", "The listed frequencies are harmonic, at Γ and transverse, with each degenerate set given once. Stability away from Γ wasn't calculated."], "caution": "Some of these results are doubtful; see the notes after them.", "values": {"static_permittivity": 19.7, "electronic_permittivity": 15.9, "ionic_permittivity": 3.88, "refractive_index": 3.98, "principal_refractive_indices": [3.91, 3.981, 4.054], "birefringence": 0.144, "reflectance_below_the_gap": 0.358, "electronic_polarisability_Å3_per_formula_unit": 15.4, "static_permittivity_tensor": [[20.1, 0, 0.5], [0, 20.8, 0], [0.5, 0, 18.4]], "electronic_permittivity_tensor": [[15.6, 0, 0.3], [0, 16.4, 0], [0.3, 0, 15.6]], "born_charges_e": [{"site": "Ru", "mean": -4.91, "tensor": [[-5.46, -0.03, 0.26], [-0.38, -4.84, -0.38], [-0.28, 0.47, -4.44]]}, {"site": "P1", "mean": 1.51, "tensor": [[1.48, -0.12, 0], [0.03, 1.28, -0.06], [0.25, 0.03, 1.77]]}, {"site": "P2", "mean": 0.95, "tensor": [[1.25, 0.18, -0.13], [0.44, 1.14, 0.14], [-0.11, 0.08, 0.45]]}], "infrared_active_frequencies_cm-1": [166, 188, 195, 231, 239, 251, 264, 306, 308, 356, 360, 450, 484, 502, 516], "permittivity_that_each_adds": [0.62, 0.12, 0.0, 0.02, 0.57, 0.44, 0.63, 0.82, 0.0, 0.36, 0.22, 0.0, 0.07, 0.0, 0.0], "other_optical_frequencies_cm-1": [213, 236, 299, 299, 354, 382, 395, 443, 482, 483, 509, 523], "highest_polar_longitudinal_frequency_cm-1": 516}, "structure": {"cell": {"a": 4.703, "b": 4.691, "c": 7.122, "beta": 99.49}, "sites": [["Ru", "2a", 0, 0, 0], ["P", "4e", 0.2151, 0.1911, 0.7485], ["P", "4e", 0.3797, 0.6493, 0.0888]], "relaxed_in": "r²SCAN", "starting_structure": "a calculated one from the Materials Project"}, "ground_state": {"method": "r²SCAN", "program": "dft", "energy_above_hull_meV_per_atom": 17, "magnetic_order": "none"}, "notes_on_the_results": {"notes": ["The k-mesh may be coarse for the vibrations. It wasn't refined further, since a small error in their forces would change the static permittivity by under 4%.", "The least direct gap is only 1.03 eV in r²SCAN, whose gaps are usually too narrow, so the electronic permittivity and the figures that grow with it may be too large. In our tests r²SCAN's ε∞ was 7% above measurement in GaAs, but 29% in Cu₂O, whose band edge has d states.", "Of the 3.88 that the ions add to the mean permittivity, 0.82 comes from the vibration at 306 cm⁻¹ (kinetic energy 57% P and 43% Ru), 0.63 from that at 264 cm⁻¹ (57% P and 43% Ru) and 0.62 from that at 166 cm⁻¹ (59% Ru and 41% P). The polar vibrations' mean frequency, weighted by what each adds and taken over inverse squares, is 243 cm⁻¹.", "The lowest optical vibration's kinetic energy is 59% Ru and 41% P, and the highest one's 100% P.", "The structure's symmetry forbids piezoelectricity.", "The remaining notes are on the crystal's structure and ground state.", "The crystal lies 17 meV per atom above another structure of this formula, a measured one (COD 1534314) in space group P-1.", "At its size, the gap in r²SCAN is typically 20 to 40% too narrow, by our tests, and can be under half the real one."]}, "run_times": {"this_property": ["r²SCAN DFPT Γ-point phonons, permittivity and Born charges with their ground state (10 atoms, 160 k-points, further k-points of its own for the field's response): 43 s on 16 vCPUs (AMD EPYC)."]}}